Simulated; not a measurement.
{"formula": "MoRu3Ga2", "space_group": "P4/mmm", "property": "plasma frequency and Fermi velocity", "method": {"name": "r²SCAN", "program": "The DFT code and BoltzTraP2 26.3.1", "known_error": "In our tests on 28 metals, its plasma frequencies missed the measured ones by 13% in the median and were mostly too high, most of all in the magnets Fe and FeSn, at 1.7 and 2.6 times the measured."}, "notes": ["BoltzTraP2 interpolated the bands from 234 irreducible k-points. The sums over the Fermi surface are at 300 K, without spin–orbit coupling. The plasma frequency is Drude's, unscreened. All electrons are taken to have one mean free path λ, which isn't calculated. Correlations that make electrons heavier are left out."], "values": {"plasma_frequency_eV": 5.41, "rms_fermi_velocity_1e5_m_per_s": 4.65, "resistivity_times_mean_free_path_1e-16_ohm_m2": 8.7, "lowest_plasma_frequency_eV": 3.55, "highest_plasma_frequency_eV": 6.13, "resistivity_times_mean_free_path_along_best_axis_1e-16_ohm_m2": 6.74, "resistivity_times_mean_free_path_along_worst_axis_1e-16_ohm_m2": 20.8}, "structure": {"cell": {"a": 3.009, "c": 9.193}, "sites": [["Mo", "1a", 0, 0, 0], ["Ru", "1d", 0.5, 0.5, 0.5], ["Ru", "2h", 0.5, 0.5, 0.1726], ["Ga", "2g", 0, 0, 0.3415]], "relaxed_in": "r²SCAN", "starting_structure": "a calculated one from the Alexandria database"}, "ground_state": {"method": "r²SCAN", "program": "dft", "energy_above_hull_meV_per_atom": 56, "magnetic_order": "none"}, "notes_on_the_results": {"notes": ["The plasma frequency is 6.13 eV in the ab plane and 3.55 along c, with a root mean square of 5.41. On their own k-mesh, these sums have 0.72 states per eV and atom at the Fermi level.", "The resistivity times λ is 6.74 × 10⁻¹⁶ Ω m² in the ab plane and 20.8 along c, with a harmonic mean of 8.70."]}, "run_times": {"this_property": ["r²SCAN single point with band energies, 3 runs (6 atoms, 486 k-points): from 10 s (bands at 98 k-points) to 20 s (bands at 320 k-points) on 4 vCPUs (AMD EPYC), summing to 48 s.", "BoltzTraP2, band interpolation and Boltzmann transport, 2 runs (6 atoms, 7 bands): 8 s (98 irreducible k-points) and 10 s (234 irreducible k-points) on 4 vCPUs (AMD EPYC).", "Together these used 4.4 vCPU-minutes."]}}